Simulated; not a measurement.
{"series": "The resistivity of foreign atoms between the sites of AuAl", "what_changes": "the foreign element", "about": "These values are gathered from the members' own records, and the series may have further members that aren't given here. A pair of members is compared in the methods that have both. The methods disagree on it if two put it in opposite orders, each by more than any stated margin, and it's otherwise too close to tell if one is within that margin. Signs are counted likewise. A percentage is null where the mean size is within the margin. Agreement between methods doesn't show that they're right.", "quantities": [{"quantity": "the added resistivity in the dilute limit, in µΩ·cm per at.%, as a mean over directions", "methods_and_checks": ["The cold residual resistivity of a lone relaxed defect, by plane-wave PAW DFT, with no spin–orbit coupling. This method passed its lab check on elemental metals. The main method differed from the measured residual resistivities of 67 solutes and vacancies, in 12 elemental metals, by 30% on average, where our limit for passing is 35%. The 6 vacancies were off by a factor of 1.6 on average (5 too high), and the 12 solutes in cobalt by a factor of 1.6 on average (11 too low). The worst was a magnetic solute, too low by a factor of 4.9 in r²SCAN, but within a quarter in three other functionals. The main method differed from 6 less certain values, among them Ru's only two, by a factor of 2.3 on average. We found no measurement for Rh, Ir or a compound."], "members": [{"member": "C", "note": "Even the large cell's outer half moves by 0.05 Å (rms), where under 0.01 is usual, so the defect's resistivity and energy may depend on the cell.", "r²SCAN": 25.3, "PBEsol": 24.0, "RPBE": 23.9, "LAK": 25.4}, {"member": "N", "note": "Another form lies within 0.04 eV, and may be the real one.", "r²SCAN": 22.0, "PBEsol": 21.0, "RPBE": 20.7, "LAK": 21.9}, {"member": "O", "note": "A host atom has moved 0.75 Å from its site, so the name says only how the defect began, and the method is less reliable for it.", "r²SCAN": 18.1, "PBEsol": 17.3, "RPBE": 16.9, "LAK": 17.8}, {"member": "Cl as an extra atom that has pushed Au off its site", "note": "A host atom has moved 2.42 Å from its site, so the method is less reliable for it. Even the large cell's outer half moves by 0.03 Å (rms), where under 0.01 is usual, so the defect's resistivity and energy may depend on the cell.", "r²SCAN": 30.4, "PBEsol": 29.3, "RPBE": 28.8, "LAK": 30.3}], "agreement": {"margin": 0.1, "all methods": {"on_each_member's_sign": {"agree": 4, "disagree": 0}, "on_each_pair's_order": {"agree": 6, "disagree": 0}}, "PBEsol against r²SCAN": {"on_each_member's_sign": {"agree": 4, "disagree": 0}, "on_each_pair's_order": {"agree": 6, "disagree": 0}, "mean_difference": -1.05, "mean_absolute_difference_as_percent_of_the_mean_size": 4.4, "mean_absolute_difference_in_changes_between_members_as_percent_of_their_mean_size": 4.0}, "RPBE against r²SCAN": {"on_each_member's_sign": {"agree": 4, "disagree": 0}, "on_each_pair's_order": {"agree": 6, "disagree": 0}, "mean_difference": -1.38, "mean_absolute_difference_as_percent_of_the_mean_size": 5.7, "mean_absolute_difference_in_changes_between_members_as_percent_of_their_mean_size": 3.2}, "LAK against r²SCAN": {"on_each_member's_sign": {"agree": 4, "disagree": 0}, "on_each_pair's_order": {"agree": 6, "disagree": 0}, "mean_difference": -0.1, "mean_absolute_difference_as_percent_of_the_mean_size": 0.6, "mean_absolute_difference_in_changes_between_members_as_percent_of_their_mean_size": 3.0}}}]}